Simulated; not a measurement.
{"formula": "PbTe", "space_group": "Fm-3m", "property": "the electronic and static permittivities, Born charges and optical vibrations at Γ", "method": {"name": "the dielectric response, starting from the crystal as relaxed in B3LYP", "program": "our DFT code", "as_run": ["Our DFT code calculated the response to a field and the vibrations at Γ by perturbation theory in B3LYP, for the relaxed crystal."], "in_general": "Perturbation theory gives the electronic permittivity and, except in most magnets, the Born charges. Where it can't take the ground state's functional, another stands in. Harmonic vibrations give the ions' part. Against measurements, r²SCAN's electronic permittivity was typically 5% off (HSE06's 2%), at worst 31% high or 66% low, and the top frequency 3%. Across 120 crystals, r²SCAN's static permittivity was typically 4% off below 20, and 21% above. Our DFT code gives the electrons' response and force constants. A repeat uses VASP. Our own scripts take slopes where runs give only forces or Berry phases, impose symmetry and sum rules, find the modes, and apply Gonze and Lee's formulas."}, "notes": ["Our DFT code calculated the response to a field and the vibrations at Γ by perturbation theory in B3LYP, for the relaxed crystal."], "caution": "Some of these results are doubtful; see the notes after them.", "values": {"electronic_permittivity": null, "static_permittivity": null, "refractive_index": null, "birefringence": null, "lowest_optical_vibration_at_Γ_in_cm⁻¹": null, "highest_vibration_at_Γ_without_the_longitudinal_shift_in_cm⁻¹": null, "highest_vibration_at_Γ_with_the_longitudinal_shift_in_cm⁻¹": null}, "structure": {"cell": {"a": 6.667}, "sites": [["Pb", "4a", 0, 0, 0], ["Te", "4b", 0.5, 0.5, 0.5]], "relaxed_in": "B3LYP", "starting_structure": "a measured one from the Crystallography Open Database"}, "notes_on_the_results": {"notes": ["This tool's values are printed only as calculated, and are too unsure to count as results. The response to a field didn't converge with the k-points of our usual mesh, nor with those of a finer one.", "Electronic permittivity ε∞, with the ions held: 18.31. Well below the gap and above the vibrations, the mean gives a refractive index of 4.279.", "Born charges in e, as means over directions: Pb +5.76, Te −5.76.", "The static permittivity is too unsure to count as a result. A vibration at Γ is imaginary, at 47i cm⁻¹, so in B3LYP the crystal would distort, unless zero-point motion or heat holds it. The ions' response holds only at a minimum. Moving the atoms along the vibration at 47i cm⁻¹ would lower the space group to I4mm, R3m or Imm2, or further, depending on how its components are combined. From the electrons and the real vibrations alone, the static permittivity would be 18.3.", "Optical vibrations at Γ, without the longitudinal shift, in cm⁻¹: 47i* (×3). Those marked * are infrared-active. With the field that a long polar wave brings, the highest frequency in any direction is 114 cm⁻¹."], "on_the_method": {"caveats": ["This tool's values are printed only as calculated, and are too unsure to count as results.", "The static permittivity is too unsure to count as a result. A vibration at Γ is imaginary, at 47i cm⁻¹, so in B3LYP the crystal would distort, unless zero-point motion or heat holds it."]}}, "run_times": {"this_calculation": ["Our DFT code, B3LYP DFPT Γ-point phonons with their ground state (2 atoms, 7×7×7 k-mesh): 55 s on 16 vCPUs (Intel Xeon).", "Our DFT code, B3LYP single point (2 atoms, 5×5×5 k-mesh): 4 s on 16 vCPUs (Intel Xeon).", "Our DFT code, B3LYP DFPT permittivity and Born charges with their ground state (2 atoms, 5×5×5 k-mesh): 17 s on 16 vCPUs (Intel Xeon).", "Our DFT code, B3LYP DFPT permittivity and Born charges with their ground state (2 atoms, 432 k-points): 23 s on 32 vCPUs (AMD EPYC).", "Our DFT code, r²SCAN DFPT permittivity and Born charges with their ground state, 3 runs (2 atoms): from 7 s (5×5×5 k-mesh) to 59 s (7×7×7 k-mesh, 10×10×10 k-mesh for the field's response in a reduced basis, 12×12×12 k-mesh for the sum of the electric susceptibility) on 4 vCPUs (Intel Xeon), summing to 81 s.", "Together these used 38 vCPU-minutes."]}}